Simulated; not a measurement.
{"formula": "Li3SmY2Se6", "space_group": "C2/m", "property": "refractive index and optical absorption", "method": {"name": "r²SCAN by independent particles, moved to HSE06's gap, without excitons, local fields, phonons or spin–orbit coupling", "program": "our DFT code", "known_error": "We have no test with 4f electrons held in the core, and in our tests on 54 other crystals with direct gaps over 1.2 eV, it missed the refractive index measured below the gap by 3% on average."}, "notes": ["The 4f electrons of Sm are held in the core, so every transition from or to them is missing, and the real crystal can absorb light below these onsets.", "The onsets share the error of HSE06's gap. In our tests on six semiconductors with 4f electrons in the core, HSE06's gap was narrower than the measured one, mostly an edge of absorption, by 0.35 eV on average and by up to 0.6.", "Coordinates of k are in the reciprocal axes of the conventional cell.", "The remaining notes are on the crystal's structure and ground state.", "Sm is calculated as trivalent, with its 4f electrons held in the core, so their moment and levels are left out. Its PAW file is pslibrary's, regenerated with an added f projector that was set by agreement with VASP.", "Sm's empty 4f level may really lie below the conduction band, and narrow the gap.", "The gap in r²SCAN is typically 20 to 30% too narrow, by our tests."], "caution": "Some of these results are doubtful; see the notes after them.", "structure": {"cell": {"a": 7.084, "b": 12.27, "c": 6.917, "beta": 109.95}, "sites": [["Li", "2a", 0, 0, 0], ["Li", "4g", 0, 0.3318, 0], ["Sm", "2d", 0, 0.5, 0.5], ["Y", "4h", 0, 0.1666, 0.5], ["Se", "4i", 0.2463, 0, 0.7535], ["Se", "8j", 0.2467, 0.1691, 0.2474]], "relaxed_in": "r²SCAN", "starting_structure": "a calculated one from the Alexandria database"}, "values": {"refractive_index_at_long_wavelengths": 2.46, "electronic_permittivity": 6.05, "refractive_index_at_589_nm": 2.63, "refractive_index_at_589_nm_by_polarisation": {"perpendicular to the ab plane": 2.54, "along a": 2.68, "along b": 2.68}, "birefringence_at_long_wavelengths": 0.101, "birefringence_at_589_nm": 0.136, "abbe_number": null, "onset_of_direct_absorption_at_1_per_μm_eV": 3.45, "onset_above_band_gap_eV": 1.12, "onset_of_direct_absorption_at_10_per_μm_eV": 3.51, "direct_absorption_at_589_nm_per_μm": 0, "efficiency_of_an_ideal_solar_cell_0.5_μm_thick_by_direct_absorption_percent": 1.1}, "ground_state": {"method": "r²SCAN", "program": "our DFT code", "energy_above_hull_meV_per_atom": 1, "magnetic_order_without_4f_moments": "none"}, "notes_on_the_results": {"notes": ["Every transition is moved up by 0.45 eV, which makes the least direct gap 2.90 eV, as in HSE06. The band gap in HSE06 is 2.32 eV, and without phonons nothing is absorbed between the two.", "The transition across r²SCAN's least direct gap, at the zone-boundary point k = (0.5, 0.5, −0.5), is forbidden or nearly so: its Kane energy 2|p|²/m is under 0.01 eV. The first transition at that point whose mean Kane energy is 1 eV or more lies 0.58 eV higher.", "Direct absorption that is under 1 per μm, but can still matter in a thick piece, begins at the least direct gap of 2.90 eV.", "The polarisations' onsets lie close together: their spread, from where one reaches 1 per μm to where all do, is 0.02 eV.", "Up to 10 eV, the mean ε₂, smoothed by 0.1 eV, has peaks of 12 at 4.0 eV and 11 at 6.2 eV.", "The mean index rises by 0.1550 from 656 to 486 nm, for an Abbe number of 10.5, which doesn't count, since with phonons the crystal would absorb some of that light across its indirect gap.", "Sunlight (AM1.5G) offers 8.6 mA/cm² above the band gap of 2.32 eV, of which a film 500 nm thick on a mirror, with no reflection at its front, absorbs 0.6 by direct transitions. With only the radiative loss of a perfect absorber with that gap, a film's efficiency would be 1.1%. With so indirect a gap a real film also absorbs with a phonon's help, as silicon does, and could be far more efficient."]}, "run_times": {"this_property": ["Our DFT code, HSE06 single point with band energies (12 atoms, 36 k-points, bands at 3 k-points): 96 s on 16 vCPUs (Intel Xeon).", "Our DFT code, r²SCAN single point with independent-particle optics (12 atoms, 4×4×4 k-mesh, 137 bands, k·p interpolation between the k-points): 3.4 min on 4 vCPUs (Intel Xeon).", "Our DFT code, r²SCAN single point with independent-particle optics (12 atoms, 4×4×4 k-mesh, 1 k-point for the optics, 36 empty bands): 47 s on 4 vCPUs (Intel Xeon).", "Together these used 42 vCPU-minutes."]}}